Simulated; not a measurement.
{"formula": "La7Ir5", "space_group": "C2/m", "property": "relaxed structure and formation energy", "method": {"name": "r²SCAN", "program": "our DFT code", "known_error": "On alloys and other crystals with few anions or none in our tests, it missed measured formation enthalpies by 0.05 eV per atom and volumes by 1.5% on average. Its competing phases and elements may have used any of our builds. Put on one zero, their energies agreed within 0.13 meV per atom in nine of ten, but about one magnetic run in fifty ended in another state."}, "notes": ["A learned potential took the relaxation's first steps, and DFT finished it. No distortion of lower symmetry was looked for, except any that an order of spins or orbitals brings, so the crystal may be unstable against one.", "The values with spin–orbit coupling rest on a further run, with no atom moved. All the others leave it out. In our tests on six compounds, our DFT code and VASP differed by 0.01 eV per atom on average in the coupling's effect on the formation energy.", "The hull is built from a list of measured and predicted phases of these elements, in the same method. Most of those were relaxed by a learned potential and then loosely by DFT, which in a few left the potential's cell as it was.", "In our tests the cohesive energies of 22 transition metals missed by 0.4 eV per atom on average, and a compound carries its elements' errors in proportion.", "The states at the Fermi level are averaged over about 0.1 eV.", "A label such as La1 counts that element's sites, in the structure's order.", "The formation energy is relative to double hcp La and fcc Ir.", "Our list of phases has no other structure of this formula, so none was compared."], "structure": {"cell": {"a": 13.743, "b": 4.096, "c": 12.378, "beta": 105.55}, "sites": [["La", "2a", 0, 0, 0], ["La", "4i", 0.1545, 0, 0.5497], ["La", "4i", 0.2374, 0, 0.8604], ["La", "4i", 0.4554, 0, 0.7144], ["Ir", "2d", 0, 0.5, 0.5], ["Ir", "4i", 0.1964, 0, 0.3125], ["Ir", "4i", 0.3859, 0, 0.0765]], "relaxed_in": "r²SCAN", "before_relaxation": {"source": "a calculated one from the Alexandria database", "space_group": "C2/m", "cell": {"a": 13.758, "b": 4.104, "c": 12.416, "beta": 105.51}, "sites": [["La", "2a", 0, 0, 0], ["La", "4i", 0.1551, 0, 0.5492], ["La", "4i", 0.2381, 0, 0.8594], ["La", "4i", 0.4573, 0, 0.7146], ["Ir", "2d", 0, 0.5, 0.5], ["Ir", "4i", 0.1969, 0, 0.3117], ["Ir", "4i", 0.3853, 0, 0.0764]]}}, "values": {"formation_energy_eV_per_atom": -0.744, "energy_above_hull_meV_per_atom": 9, "cohesive_energy_eV_per_atom": 6.01, "band_gap_eV": 0.0, "states_at_fermi_level_per_eV_per_atom": 0.6, "unenhanced_sommerfeld_coefficient_mJ_per_K2_per_mol_of_atoms": 1.41, "density_g_per_cm3": 9.57, "volume_Å3_per_atom": 27.97, "magnetic_order": "none", "formation_energy_with_spin_orbit_eV_per_atom": -0.701, "band_gap_with_spin_orbit_eV": 0.0, "states_at_fermi_level_with_spin_orbit_per_eV_per_atom": 0.6, "dimensions_of_bonding": 3, "is_polar": false, "nearest_neighbours_Å": {"La–Ir": 2.88}, "neighbours": {"La1": "4 Ir at 2.89 Å and 12 La at 3.99 to 4.11 Å [2 more Ir at 4.08 Å]", "La2": "5 Ir (2 at 2.89, 2 at 3.07 and 1 at 3.14 Å) and 5 La (1 at 3.71, 2 at 3.79 and 2 at 3.81 Å)", "La3": "5 Ir (3 at 2.90 and 2 at 3.26 Å) and 4 La (1 at 3.71, 1 at 3.89 and 2 at 3.95 Å)", "La4": "4 Ir (3 at 2.88 and 1 at 2.90 Å) and 8 La at 3.81 to 4.10 Å", "Ir1 and Ir3": "6 La at 2.88 to 2.90 Å [octahedron, angles 83 to 97°]", "Ir2": "7 La at 2.88 to 3.26 Å"}, "lowest_mixture_of_other_formulas": [{"formula": "La4Ir3", "space_group": "I-43d", "share_of_atoms": 0.778, "formation_energy_eV_per_atom": -0.76, "structure_is_by_analogy": true}, {"formula": "La5Ir3", "space_group": "P4/ncc", "share_of_atoms": 0.222, "formation_energy_eV_per_atom": -0.729, "structure_is_from": "the Materials Project"}], "energy_above_that_mixture_meV_per_atom": 9}, "notes_on_the_results": {"notes": ["The relaxed crystal is itself among the listed phases, one from Alexandria.", "No lower state came from starting with parallel spins."]}, "run_times": {"relaxation_and_ground_state": ["The learned potential PET-MAD, first guess at the structure, which DFT may not use (12 atoms): 14 s on 4 vCPUs (Intel Xeon).", "Our DFT code, r²SCAN single point, 5 runs (12 atoms): from 13 s (120 k-points, light settings) to 95 s (288 k-points) on 4 vCPUs, summing to 3.1 min.", "Our DFT code, r²SCAN relaxation (12 atoms, 120 k-points, 5 steps): 3 s on one H100 GPU.", "Our DFT code, r²SCAN single point with band energies (12 atoms, 150 k-points, bands at 236 k-points): 48 s on 16 vCPUs (Intel Xeon).", "Our DFT code, r²SCAN single point with density of states (12 atoms, 80 k-points, 640-point k-mesh for the density of states): 80 s on 4 vCPUs (Intel Xeon 6975P-C).", "Our DFT code, r²SCAN+SOC single point with density of states (12 atoms, 80 k-points, 640-point k-mesh for the density of states): 2.0 min on 16 vCPUs (Intel Xeon).", "Together these used 64 vCPU-minutes and 3 s of an H100."]}}